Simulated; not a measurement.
{"formula": "Tl2Ge2O7", "space_group": "Fd-3m", "property": "refractive index and optical absorption", "method": {"name": "r²SCAN by independent particles, moved to HSE06's gap, without excitons, local fields, phonons or spin–orbit coupling", "program": "dft", "known_error": "In our tests on 54 crystals with direct gaps over 1.2 eV, it missed the refractive index measured below the gap by 3% on average, while Abbe numbers were about a quarter too high, and absorption near the edge was often only half the measured."}, "notes": ["The onsets share the error of HSE06's gap. In our tests on 31 oxides and halides of Zn, Cd, Ga, In, Ge, Sn or Sb, HSE06's gap was nearly always narrower than the measured one, by 0.55 eV on average."], "caution": "Some of these results are doubtful; see the notes after them.", "values": {"refractive_index_at_long_wavelengths": 2.24, "electronic_permittivity": 5.04, "refractive_index_at_589_nm": 2.46, "abbe_number": null, "onset_of_direct_absorption_at_1_per_μm_eV": 2.2, "onset_above_band_gap_eV": 0.87, "onset_of_direct_absorption_at_10_per_μm_eV": 2.92, "direct_absorption_at_589_nm_per_μm": 0.041, "efficiency_of_an_ideal_solar_cell_0.5_μm_thick_by_direct_absorption_percent": 9.9}, "structure": {"origin_choice": 2, "cell": {"a": 9.916}, "sites": [["Tl", "16c", 0, 0, 0], ["Ge", "16d", 0.5, 0.5, 0.5], ["O", "8a", 0.125, 0.125, 0.125], ["O", "48f", 0.4258, 0.125, 0.125]], "relaxed_in": "r²SCAN", "starting_structure": "a calculated one from the Materials Project"}, "ground_state": {"method": "r²SCAN", "program": "dft", "energy_above_hull_meV_per_atom": 0, "magnetic_order": "none"}, "notes_on_the_results": {"notes": ["Every transition is moved up by 0.95 eV, which makes the least direct gap 1.41 eV, as in HSE06. The band gap in HSE06 is 1.33 eV, and without phonons nothing is absorbed between the two.", "The transition across r²SCAN's least direct gap, at Γ, is forbidden or nearly so: its Kane energy 2|p|²/m is under 0.01 eV. The first transition at that point whose mean Kane energy is 1 eV or more lies 0.93 eV higher.", "Direct absorption that is under 1 per μm, but can still matter in a thick piece, begins at the least direct gap of 1.41 eV.", "Up to 8 eV, the mean ε₂, smoothed by 0.1 eV, has peaks of 4.1 at 5.6 eV and 3.4 at 6.3 eV.", "Light of 589 nm lies above the direct gap, so the index there is the real part of a complex one, which we haven't tested and which can change fast with the wavelength. The index rises by 0.1334 from 656 to 486 nm, for an Abbe number of 11.0, which doesn't count, since the crystal absorbs at or near those wavelengths.", "Sunlight (AM1.5G) offers 35.2 mA/cm² above the band gap of 1.33 eV, of which a film 500 nm thick on a mirror, with no reflection at its front, absorbs 10.8 by direct transitions. With only the radiative loss of a perfect absorber with that gap, a film's efficiency would be 9.9%. That is as uncertain as the absorption near the edge.", "The shift exceeds the gap that it corrects, so the strength of the absorption near the edge is uncertain. If p, d or f levels of Tl form a band edge, spin–orbit coupling mixes them, which can brighten a weak or forbidden transition, though not one that parity forbids.", "The remaining notes are on the crystal's structure and ground state.", "Learned potentials relaxed some other structures of this formula and put them higher, and DFT didn't calculate them, so one may still be lower.", "In r²SCAN, a gap as narrow as this crystal's is often half the real one, or less."]}, "run_times": {"this_property": ["HSE06 single point with band energies (22 atoms, 4×4×4 k-mesh, bands at 1 k-point): 13 s on 16 vCPUs (Intel Xeon 6975P-C).", "r²SCAN single point with independent-particle optics (22 atoms, 5×5×5 k-mesh, 154 bands, k·p interpolation between the k-points): 47 s on 4 vCPUs (Intel Xeon).", "r²SCAN single point with independent-particle optics (22 atoms, 5×5×5 k-mesh, 1 k-point for the optics, 26 empty bands): 18 s on 4 vCPUs (Intel Xeon).", "Together these used 7.8 vCPU-minutes."]}}